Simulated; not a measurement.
{"formula": "C12H10AgN3O5", "space_group": "C2", "property": "spin–orbit splittings at the band edges", "method": {"name": "r²SCAN with spin–orbit coupling", "program": "dft", "known_error": "In our tests on 11 semiconductors with no atom heavier than tellurium, r²SCAN's split-off energies were typically 5% under the measured ones (in Carrier and Wei, arXiv:cond-mat/0403409), while its gaps are usually too narrow, and its spin splittings have had only one test against measurement (Sakano et al., arXiv:1205.3005)."}, "notes": ["The bands, and so the gap, were made self-consistent with spin–orbit coupling, with no atom moved.", "Coordinates of k are in the reciprocal axes of the conventional cell.", "The remaining notes are on the crystal's structure and ground state.", "r²SCAN+rVV10 puts Cu's and Ag's filled d levels too high, so such a compound's gap is typically 0.6 to 1.1 eV too narrow, and can close."], "values": {"r²SCAN_gap_without_the_coupling_eV": 2.08, "r²SCAN_gap_with_the_coupling_eV": 2.05, "valence_top_at": "zone-boundary point k = (0, 0, 0.5)", "conduction_bottom_at": "Γ", "valence_spin_splitting_meV": 0, "valence_spin_splitting_coefficient_α_eV_Å": 0.06, "conduction_spin_splitting_meV": 0, "conduction_spin_splitting_coefficient_α_eV_Å": "under 0.05"}, "structure": {"cell": {"a": 22.259, "b": 7.771, "c": 3.545, "beta": 90.96}, "sites": [["Ag", "2a", 0, -0.003, 0], ["C", "4c", 0.0945, 0.2225, 0.4112], ["C", "4c", 0.1248, 0.9396, 0.4023], ["C", "4c", 0.148, 0.2733, 0.5865], ["C", "4c", 0.1552, 0.4568, 0.6763], ["C", "4c", 0.1791, 0.9796, 0.5807], ["C", "4c", 0.1912, 0.1491, 0.6742], ["O", "2a", 0, 0.4556, 0], ["O", "4c", 0.044, 0.6978, 0.8727], ["O", "4c", 0.1963, 0.5147, 0.8687], ["N", "2a", 0, 0.616, 0], ["N", "4c", 0.0828, 0.0586, 0.3191], ["H", "4c", 0.06, 0.3167, 0.3412], ["H", "4c", 0.1137, 0.8092, 0.3187], ["H", "4c", 0.1192, 0.5407, 0.5638], ["H", "4c", 0.211, 0.8783, 0.6451], ["H", "4c", 0.2331, 0.1845, 0.8143]], "relaxed_in": "r²SCAN+rVV10", "starting_structure": "a measured one from the Crystallography Open Database"}, "ground_state": {"method": "r²SCAN+rVV10", "program": "dft", "energy_above_hull_meV_per_atom": 408, "magnetic_order": "none"}, "notes_on_the_results": {"notes": ["Without the coupling, neither edge is a threefold level that lies clear of the other bands, so no split-off energy is given.", "Spins at the valence edge: the band's two branches lie within 1 meV of each other. Near the zone-boundary point k = (0, 0, 0.5) they part by 2αk, with a linear coefficient α of 0.06 eV Å roughly along [0 0 1] and next to nothing across it. The spins keep mostly to one axis, roughly along [1 0 −3]. Their component along it makes up 100% of their squared length, with each direction of k weighted by its splitting squared. Rashba's pattern makes up 24% of the spins' squared length, with the same weights.", "Spins at the conduction edge: the band's two branches lie within 1 meV of each other. Near Γ they have no splitting that is linear in k, or one with a coefficient under 0.05 eV Å.", "The remaining notes are on the crystal's structure and ground state.", "Its volume ends 5% smaller than in the measured structure from which it began. The calculation leaves out thermal and zero-point expansion."]}, "run_times": {"this_property": ["r²SCAN single point (31 atoms, 35 k-points): 15 s on 4 vCPUs (AMD EPYC).", "r²SCAN single point (31 atoms, 144 k-points): 12 s on 16 vCPUs (AMD EPYC).", "r²SCAN single point with band energies, 2 runs (31 atoms, 35 k-points): 11 s (bands at 36 k-points) and 13 s (bands at 70 k-points) on 16 vCPUs (AMD EPYC).", "r²SCAN+SOC single point with band energies (31 atoms, 35 k-points, with a search for the band edges over many further k-points): 46 s on 16 vCPUs (AMD EPYC).", "Together these used 23 vCPU-minutes."]}}